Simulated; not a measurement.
{"formula": "RbYFeBr6", "space_group": "C2", "property": "relaxed structure and formation energy", "method": {"name": "r²SCAN+U+rVV10 (U = 2.5 eV on Fe)", "program": "dft", "known_error": "On oxides and halides with a U in our tests, it missed measured formation enthalpies by 0.03 eV per atom and volumes by 2% on average. Its competing phases and elements may have used any of our builds. Put on one zero, their energies agreed within 0.13 meV per atom in nine of ten, but about one magnetic run in fifty ended in another state."}, "notes": ["A learned potential took the relaxation's first steps, and DFT finished it. No distortion of lower symmetry was looked for, except any that an order of spins or orbitals brings, so the crystal may be unstable against one.", "The hull is built from a list of measured and predicted phases of these elements, in the same method. Most of those were relaxed by a learned potential and then loosely by DFT, which in a few left the potential's cell as it was.", "The energies of the metals with a U, and of O₂, F₂ and Cl₂, each have a shift that is fitted to measured formation enthalpies.", "A label such as Br1 counts that element's sites, in the structure's order.", "The crystal's structure is within 0.1 Å of space group P312.", "Our list of phases has no other structure of this formula, so none was compared.", "Its gap is called direct or indirect in the zone of the magnetic cell, which is twice as large as the crystal's primitive cell and folds its bands.", "In our tests on five chlorides and bromides, the gap in r²SCAN with a U was up to 1.5 eV too narrow.", "r²SCAN+U+rVV10 can choose the wrong magnetic order, or give one to a crystal that really has none.", "With a U, an order of the d orbitals can distort a crystal far more than it really does."], "caution": "Some of these results are doubtful; see the notes after them.", "structure": {"cell": {"a": 7.044, "b": 12.151, "c": 7.396, "beta": 90.39}, "sites": [["Rb", "2a", 0, 0, 0], ["Y", "2b", 0, 0.3316, 0.5], ["Fe", "2b", 0, 0.6673, 0.5], ["Br", "4c", 0.1297, 0.508, 0.7105], ["Br", "4c", 0.173, 0.8123, 0.7097], ["Br", "4c", 0.1971, 0.1828, 0.716]], "relaxed_in": "r²SCAN+U+rVV10 (U = 2.5 eV on Fe)", "before_relaxation": {"source": "a calculated one from the Alexandria database", "space_group": "P312", "cell": {"a": 7.106, "c": 7.71}, "sites": [["Rb", "1a", 0, 0, 0], ["Y", "1d", "1/3", "2/3", 0.5], ["Fe", "1f", "2/3", "1/3", 0.5], ["Br", "6l", 0.3821, 0.0169, 0.2961]]}}, "values": {"formation_energy_eV_per_atom": -1.662, "energy_above_hull_meV_per_atom": 36, "band_gap_eV": 3.18, "gap_is_direct": true, "least_direct_gap_eV": 3.18, "density_g_per_cm3": 3.72, "volume_Å3_per_atom": 35.17, "magnetic_order": "antiferromagnetic", "kind_of_order_is_decided_in_this_method": false, "net_moment_μB_per_formula_unit": 0.0, "dimensions_of_bonding": 3, "is_polar": false, "nearest_neighbours_Å": {"Fe–Br": 2.64, "Y–Br": 2.78, "Rb–Br": 3.36}, "neighbours": {"Rb": "6 Br (4 at 3.36 and 2 at 3.37 Å) [RbBr₆ octahedron, angles 84 to 98°]", "Y": "6 Br (2 at 2.78 and 4 at 2.80 Å) [YBr₆ octahedron, angles 80 to 99°]", "Fe": "6 Br (4 at 2.64 and 2 at 2.68 Å) [FeBr₆ octahedron, angles 86 to 97°]", "Br1": "1 Fe at 2.64 Å, 1 Y at 2.80 Å and 1 Rb at 3.36 Å", "Br2": "1 Fe at 2.64 Å, 1 Y at 2.80 Å and 1 Rb at 3.37 Å", "Br3": "1 Fe at 2.68 Å, 1 Y at 2.78 Å and 1 Rb at 3.36 Å"}, "lowest_mixture_of_other_formulas": [{"formula": "RbY2Br7", "space_group": "Pnma", "share_of_atoms": 0.37, "formation_energy_eV_per_atom": -2.134, "structure_is_by_analogy": true}, {"formula": "FeBr2", "space_group": "P-3m1", "share_of_atoms": 0.333, "formation_energy_eV_per_atom": -0.838, "structure_is_from": "the Materials Project"}, {"formula": "Rb2YBr5", "space_group": "Pnma", "share_of_atoms": 0.296, "formation_energy_eV_per_atom": -2.122, "structure_is_by_analogy": true}], "energy_above_that_mixture_meV_per_atom": 36}, "notes_on_the_results": {"notes": ["The crystal's relaxation began in space group P312 with 9 atoms in the primitive cell, and didn't keep that symmetry.", "Through its 6 Br, Y shares edges with 3 Fe. Through its 6 Br, Fe shares edges with 3 Y. That count leaves out Rb.", "The formation energy is relative to bcc Rb, hcp Y (ferromagnetic in r²SCAN+rVV10, unlike the real metal; the moments lower that metal by about 40 meV per Y atom), Fe's fitted energy and solid Br₂.", "The magnetic order is undecided, since the lowest states are too close to rank with confidence. The spins lie 7.0 Å or more apart and hardly couple, so they would be paramagnetic at all but the lowest temperatures.", "The gap depends on the order: in r²SCAN+U+rVV10 and on the same k-points, another state, with a net moment of 4.0 μB per formula unit, has a gap that is 0.08 eV narrower.", "Occupations of the d shells' natural orbitals, out of 1 for each spin, with U = 2.5 eV on Fe: Fe, majority 1.00 × 5 and minority 0.99, 0.13, 0.10, 0.03 × 2.", "The electrons with a U may settle in several states, and this is the lowest that a search found in this cell. The orbitals with a U have less symmetry than the starting structure, and the atoms were free to follow."]}, "run_times": {"relaxation_and_ground_state": ["The learned potential PET-OMat, first guess at the structure, which DFT may not use (9 atoms): 7 s on 4 vCPUs (Intel Xeon).", "r²SCAN+U+rVV10 single point, 2 runs (9 atoms, 48 k-points, spin-polarised): 89 s to 5.9 min each on 4 vCPUs (Intel Xeon).", "r²SCAN+U+rVV10 search for the lowest filling of the orbitals, 3 runs (spin-polarised, light settings): from 69 s (18 atoms, 4 k-points) to 3.2 min (9 atoms, 8 k-points) on 4 vCPUs (Intel Xeon), summing to 7.3 min.", "r²SCAN+U+rVV10 single point, 12 runs (9 atoms): from 14 s (32 k-points, light settings) to 6.7 min (48 k-points, spin-polarised) on 4 vCPUs (Intel Xeon), summing to 15 min.", "r²SCAN+U+rVV10 single point, 7 runs (18 atoms, spin-polarised, light settings): from 4 s (8 k-points) to 25 s (18 k-points) on 16 vCPUs, summing to 95 s.", "r²SCAN+U+rVV10 relaxation, 6 runs (spin-polarised): from 23 s (9 atoms, 128 k-points, 2 steps) to 3.1 min (18 atoms, 90 k-points, 2 steps) on 16 vCPUs (Intel Xeon), summing to 7.2 min.", "r²SCAN+U+rVV10 single point with band energies, 2 runs (18 atoms, 90 k-points, spin-polarised): 41 s (bands at 48 k-points) and 2.9 min (bands at 96 k-points) on 16 vCPUs.", "Together these used 5.3 vCPU-hours."]}}